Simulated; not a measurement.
{"material": "amorphous Si₀.₈P₀.₂O₂.₁ on GaN", "family": "amorphous insulators on GaN and silicon carbide", "design": {"channel": "GaN", "host": "Si", "guest": "P", "share": 0.2, "nitrogen": 0}, "what": "one periodic stack of amorphous Si₀.₈P₀.₂O₂.₁ and GaN(0001), with two interfaces", "formula": "Ga120H18N120O93P8Si32", "method": "Quenched from the melt with the learned potential PET-MAD, and partly relaxed in r²SCAN with the channel's inner planes held. The barriers use this stack's line-up, HSE06 edges for the channel, and dielectric-dependent PBE0 edges for the vibrating glass. The channel is two mirrored halves, whose backs are capped with hydrogen and face each other across a gap.", "check_against_measurements": {"summary": "Barriers for holes were compared with 18 photoemission values from three groups, mostly of simple oxides on GaN. A change of insulator within one group's values was 0.63 eV off, against 1.03 eV for predicting no change, but among the metal oxides alone it was hardly better than predicting no change. Barriers for electrons failed the same check (1.6 eV off, no better than no change), and oxynitrides, the interface's own dipole and the other properties are unchecked.", "properties": {"barrier for holes": {"bar": "missed, with an error in a change of 0.63 eV, where 0.5 was allowed and predicting no change gives 1.03", "least_change_taken_as_resolved": "0.65 eV"}}, "failed": {"barrier for electrons": "an error in a change of 1.63 eV, against a bar of 0.50 and 1.60 for predicting no change"}}, "known_limit": "Against 12 measured cases on GaN and SiC, ten of this method's conduction edges were within about 0.8 eV, as often high as low. MgO's was about 3 eV too low, and that of an oxide of Al and Ti 1.5 eV too high. So a change in the barrier for electrons between insulators was no better than predicting none.", "caveats": ["By our own rule, a cell is partly crystallised if its cations' strongest Bragg peak is over half a perfect crystal's. Glassy ones have 0.15 to 0.4 of it, and some lie between.", "The hybrid's gaps of these glasses can miss those of real films by about 2 eV either way. Silica's is 9.9 eV against a measured 8.9 (Afanas'ev and Stesmans, 2000), and MgO's barriers on GaN are 2.3 eV for holes and 0.1 for electrons, against a measured 1.2 and 2.8 (Supardan and colleagues, 2019)."], "against_photoemission": "This very pair wasn't compared. In the check's SiO₂ on GaN, the barrier for holes is within 0.1 eV of the median of 2 series of measurements (whose values span 1.2 eV). This design may miss by another amount.", "quench_ps": 13.8, "partly_crystallised": false, "strongest_bragg_peak_of_the_cations": 0.169, "barriers_ev": {"electrons": 3.52, "holes": 2.553}, "r2scan_gap_at_one_k_point_ev": 1.988, "largest_force_left_ev_angstrom": 0.079, "structure_from_learned_potential": {"lattice_angstrom": [[9.567, 5.524, 0.0], [-9.567, 5.524, 0.0], [0.0, 0.0, 48.013]], "sites_fractional": [["Ga", 0.0025, 0.5048, 0.5858], ["Ga", 0.1778, 0.8401, 0.5831], ["Ga", 0.0012, 0.9995, 0.5852], ["Ga", 0.1789, 0.3364, 0.5826], ["Ga", 0.3307, 0.6611, 0.5821], ["Ga", 0.3363, 0.1681, 0.5821], ["Ga", 0.5135, 0.5011, 0.5849], ["Ga", 0.6557, 0.8268, 0.586], ["Ga", 0.5071, 0.0036, 0.579], ["Ga", 0.6713, 0.3335, 0.582], ["Ga", 0.844, 0.6745, 0.585], ["Ga", 0.8465, 0.1722, 0.5887], ["N", 0.1666, 0.6686, 0.5705], ["N", 0.3399, 0.005, 0.5688], ["N", 0.1663, 0.1651, 0.5707], ["N", 0.3473, 0.5029, 0.5701], ["N", 0.4964, 0.8293, 0.5693], ["N", 0.5039, 0.3341, 0.57], ["N", 0.6742, 0.6714, 0.5719], ["N", 0.8287, 0.9976, 0.5737], ["N", 0.6807, 0.1707, 0.5711], ["N", 0.8359, 0.5042, 0.5709], ["N", 0.0105, 0.8392, 0.5706], ["N", 0.0089, 0.3386, 0.5726], ["Ga", 0.1658, 0.6666, 0.5301], ["Ga", 0.3331, 0.0003, 0.529], ["Ga", 0.1658, 0.1658, 0.5301], ["Ga", 0.3358, 0.5004, 0.5298], ["Ga", 0.4998, 0.8317, 0.5294], ["Ga", 0.5004, 0.334, 0.5298], ["Ga", 0.6678, 0.6675, 0.5309], ["Ga", 0.832, 0.9998, 0.5318], ["Ga", 0.6704, 0.1683, 0.5302], ["Ga", 0.8343, 0.5016, 0.5305], ["Ga", 0.0012, 0.8342, 0.5303], ["Ga", 0.0004, 0.3339, 0.5313], ["N", 0.0, 0.5, 0.517], ["N", 0.1667, 0.8333, 0.517], ["N", 0.0, 0.0, 0.517], ["N", 0.1667, 0.3333, 0.517], ["N", 0.3333, 0.6667, 0.517], ["N", 0.3333, 0.1667, 0.517], ["N", 0.5, 0.5, 0.517], ["N", 0.6667, 0.8333, 0.517], ["N", 0.5, 0.0, 0.517], ["N", 0.6667, 0.3333, 0.517], ["N", 0.8333, 0.6667, 0.517], ["N", 0.8333, 0.1667, 0.517], ["Ga", 0.0, 0.5, 0.4762], ["Ga", 0.1667, 0.8333, 0.4762], ["Ga", 0.0, 0.0, 0.4762], ["Ga", 0.1667, 0.3333, 0.4762], ["Ga", 0.3333, 0.6667, 0.4762], ["Ga", 0.3333, 0.1667, 0.4762], ["Ga", 0.5, 0.5, 0.4762], ["Ga", 0.6667, 0.8333, 0.4762], ["Ga", 0.5, 0.0, 0.4762], ["Ga", 0.6667, 0.3333, 0.4762], ["Ga", 0.8333, 0.6667, 0.4762], ["Ga", 0.8333, 0.1667, 0.4762], ["N", 0.1667, 0.6667, 0.4629], ["N", 0.3333, 1.0, 0.4629], ["N", 0.1667, 0.1667, 0.4629], ["N", 0.3333, 0.5, 0.4629], ["N", 0.5, 0.8333, 0.4629], ["N", 0.5, 0.3333, 0.4629], ["N", 0.6667, 0.6667, 0.4629], ["N", 0.8333, 1.0, 0.4629], ["N", 0.6667, 0.1667, 0.4629], ["N", 0.8333, 0.5, 0.4629], ["N", 0.0, 0.8333, 0.4629], ["N", 1.0, 0.3333, 0.4629], ["Ga", 0.1667, 0.6667, 0.4221], ["Ga", 0.3333, 1.0, 0.4221], ["Ga", 0.1667, 0.1667, 0.4221], ["Ga", 0.3333, 0.5, 0.4221], ["Ga", 0.5, 0.8333, 0.4221], ["Ga", 0.5, 0.3333, 0.4221], ["Ga", 0.6667, 0.6667, 0.4221], ["Ga", 0.8333, 1.0, 0.4221], ["Ga", 0.6667, 0.1667, 0.4221], ["Ga", 0.8333, 0.5, 0.4221], ["Ga", 0.0, 0.8333, 0.4221], ["Ga", 1.0, 0.3333, 0.4221], ["N", 0.0, 0.5, 0.4088], ["N", 0.1667, 0.8333, 0.4088], ["N", 0.0, 0.0, 0.4088], ["N", 0.1667, 0.3333, 0.4088], ["N", 0.3333, 0.6667, 0.4088], ["N", 0.3333, 0.1667, 0.4088], ["N", 0.5, 0.5, 0.4088], ["N", 0.6667, 0.8333, 0.4088], ["N", 0.5, 0.0, 0.4088], ["N", 0.6667, 0.3333, 0.4088], ["N", 0.8333, 0.6667, 0.4088], ["N", 0.8333, 0.1667, 0.4088], ["Ga", 0.0, 0.5, 0.368], ["Ga", 0.1667, 0.8333, 0.368], ["Ga", 0.0, 0.0, 0.368], ["Ga", 0.1667, 0.3333, 0.368], ["Ga", 0.3333, 0.6667, 0.368], ["Ga", 0.3333, 0.1667, 0.368], ["Ga", 0.5, 0.5, 0.368], ["Ga", 0.6667, 0.8333, 0.368], ["Ga", 0.5, 0.0, 0.368], ["Ga", 0.6667, 0.3333, 0.368], ["Ga", 0.8333, 0.6667, 0.368], ["Ga", 0.8333, 0.1667, 0.368], ["N", 0.1667, 0.6667, 0.3547], ["N", 0.3333, 1.0, 0.3547], ["N", 0.1667, 0.1667, 0.3547], ["N", 0.3333, 0.5, 0.3547], ["N", 0.5, 0.8333, 0.3547], ["N", 0.5, 0.3333, 0.3547], ["N", 0.6667, 0.6667, 0.3547], ["N", 0.8333, 1.0, 0.3547], ["N", 0.6667, 0.1667, 0.3547], ["N", 0.8333, 0.5, 0.3547], ["N", 0.0, 0.8333, 0.3547], ["N", 1.0, 0.3333, 0.3547], ["H", 0.3333, 1.0, 0.3334], ["H", 0.1667, 0.1667, 0.3334], ["H", 0.3333, 0.5, 0.3334], ["H", 0.5, 0.8333, 0.3334], ["H", 0.6667, 0.6667, 0.3334], ["H", 0.6667, 0.1667, 0.3334], ["H", 0.8333, 0.5, 0.3334], ["H", 0.0, 0.8333, 0.3334], ["H", 1.0, 0.3333, 0.3334], ["Ga", 0.9913, 0.492, 0.9996], ["Ga", 0.178, 0.8402, 0.0017], ["Ga", 0.0024, 0.9993, 0.9992], ["Ga", 0.1648, 0.3316, 0.9999], ["Ga", 0.3348, 0.6664, 0.0009], ["Ga", 0.3371, 0.1716, 0.9972], ["Ga", 0.5003, 0.5043, 0.999], ["Ga", 0.6689, 0.8343, 0.0012], ["Ga", 0.4933, 0.9987, 0.9976], ["Ga", 0.6611, 0.3356, 0.0024], ["Ga", 0.8385, 0.6721, 0.999], ["Ga", 0.8311, 0.1629, 0.0013], ["N", 0.1627, 0.6603, 0.0123], ["N", 0.3397, 0.0121, 0.0146], ["N", 0.1686, 0.167, 0.0122], ["N", 0.3309, 0.5, 0.0133], ["N", 0.4987, 0.8348, 0.0129], ["N", 0.4956, 0.3379, 0.0136], ["N", 0.6692, 0.6666, 0.0133], ["N", 0.8364, 0.9997, 0.0141], ["N", 0.6642, 0.1669, 0.013], ["N", 0.8338, 0.5032, 0.0133], ["N", 0.0075, 0.8351, 0.0136], ["N", 0.9972, 0.3314, 0.0133], ["Ga", 0.1659, 0.6654, 0.0538], ["Ga", 0.3353, 0.003, 0.0543], ["Ga", 0.1676, 0.1662, 0.0532], ["Ga", 0.3333, 0.4998, 0.0539], ["Ga", 0.4999, 0.8344, 0.0538], ["Ga", 0.498, 0.3334, 0.0539], ["Ga", 0.667, 0.6659, 0.0537], ["Ga", 0.8344, 0.9999, 0.0543], ["Ga", 0.6658, 0.166, 0.0537], ["Ga", 0.834, 0.5012, 0.054], ["Ga", 0.001, 0.8337, 0.0539], ["Ga", 0.9999, 0.3332, 0.054], ["N", 0.0, 0.5, 0.0674], ["N", 0.1667, 0.8333, 0.0674], ["N", 0.0, 0.0, 0.0674], ["N", 0.1667, 0.3333, 0.0674], ["N", 0.3333, 0.6667, 0.0674], ["N", 0.3333, 0.1667, 0.0674], ["N", 0.5, 0.5, 0.0674], ["N", 0.6667, 0.8333, 0.0674], ["N", 0.5, 0.0, 0.0674], ["N", 0.6667, 0.3333, 0.0674], ["N", 0.8333, 0.6667, 0.0674], ["N", 0.8333, 0.1667, 0.0674], ["Ga", 0.0, 0.5, 0.1082], ["Ga", 0.1667, 0.8333, 0.1082], ["Ga", 0.0, 0.0, 0.1082], ["Ga", 0.1667, 0.3333, 0.1082], ["Ga", 0.3333, 0.6667, 0.1082], ["Ga", 0.3333, 0.1667, 0.1082], ["Ga", 0.5, 0.5, 0.1082], ["Ga", 0.6667, 0.8333, 0.1082], ["Ga", 0.5, 0.0, 0.1082], ["Ga", 0.6667, 0.3333, 0.1082], ["Ga", 0.8333, 0.6667, 0.1082], ["Ga", 0.8333, 0.1667, 0.1082], ["N", 0.1667, 0.6667, 0.1215], ["N", 0.3333, 1.0, 0.1215], ["N", 0.1667, 0.1667, 0.1215], ["N", 0.3333, 0.5, 0.1215], ["N", 0.5, 0.8333, 0.1215], ["N", 0.5, 0.3333, 0.1215], ["N", 0.6667, 0.6667, 0.1215], ["N", 0.8333, 1.0, 0.1215], ["N", 0.6667, 0.1667, 0.1215], ["N", 0.8333, 0.5, 0.1215], ["N", 0.0, 0.8333, 0.1215], ["N", 1.0, 0.3333, 0.1215], ["Ga", 0.1667, 0.6667, 0.1623], ["Ga", 0.3333, 1.0, 0.1623], ["Ga", 0.1667, 0.1667, 0.1623], ["Ga", 0.3333, 0.5, 0.1623], ["Ga", 0.5, 0.8333, 0.1623], ["Ga", 0.5, 0.3333, 0.1623], ["Ga", 0.6667, 0.6667, 0.1623], ["Ga", 0.8333, 1.0, 0.1623], ["Ga", 0.6667, 0.1667, 0.1623], ["Ga", 0.8333, 0.5, 0.1623], ["Ga", 0.0, 0.8333, 0.1623], ["Ga", 1.0, 0.3333, 0.1623], ["N", 0.0, 0.5, 0.1756], ["N", 0.1667, 0.8333, 0.1756], ["N", 0.0, 0.0, 0.1756], ["N", 0.1667, 0.3333, 0.1756], ["N", 0.3333, 0.6667, 0.1756], ["N", 0.3333, 0.1667, 0.1756], ["N", 0.5, 0.5, 0.1756], ["N", 0.6667, 0.8333, 0.1756], ["N", 0.5, 0.0, 0.1756], ["N", 0.6667, 0.3333, 0.1756], ["N", 0.8333, 0.6667, 0.1756], ["N", 0.8333, 0.1667, 0.1756], ["Ga", 0.0, 0.5, 0.2164], ["Ga", 0.1667, 0.8333, 0.2164], ["Ga", 0.0, 0.0, 0.2164], ["Ga", 0.1667, 0.3333, 0.2164], ["Ga", 0.3333, 0.6667, 0.2164], ["Ga", 0.3333, 0.1667, 0.2164], ["Ga", 0.5, 0.5, 0.2164], ["Ga", 0.6667, 0.8333, 0.2164], ["Ga", 0.5, 0.0, 0.2164], ["Ga", 0.6667, 0.3333, 0.2164], ["Ga", 0.8333, 0.6667, 0.2164], ["Ga", 0.8333, 0.1667, 0.2164], ["N", 0.1667, 0.6667, 0.2297], ["N", 0.3333, 1.0, 0.2297], ["N", 0.1667, 0.1667, 0.2297], ["N", 0.3333, 0.5, 0.2297], ["N", 0.5, 0.8333, 0.2297], ["N", 0.5, 0.3333, 0.2297], ["N", 0.6667, 0.6667, 0.2297], ["N", 0.8333, 1.0, 0.2297], ["N", 0.6667, 0.1667, 0.2297], ["N", 0.8333, 0.5, 0.2297], ["N", 0.0, 0.8333, 0.2297], ["N", 1.0, 0.3333, 0.2297], ["H", 0.3333, 1.0, 0.2509], ["H", 0.1667, 0.1667, 0.2509], ["H", 0.3333, 0.5, 0.2509], ["H", 0.5, 0.8333, 0.2509], ["H", 0.6667, 0.6667, 0.2509], ["H", 0.6667, 0.1667, 0.2509], ["H", 0.8333, 0.5, 0.2509], ["H", 0.0, 0.8333, 0.2509], ["H", 1.0, 0.3333, 0.2509], ["O", 0.0271, 0.2739, 0.9126], ["O", 0.9621, 0.1721, 0.6819], ["O", 0.107, 0.6956, 0.831], ["O", 0.6983, 0.7034, 0.8428], ["O", 0.2341, 0.3042, 0.8248], ["O", 0.2514, 0.6443, 0.7031], ["Si", 0.9525, 0.264, 0.6561], ["O", 0.2961, 0.876, 0.9706], ["O", 0.2934, 0.4738, 0.9209], ["O", 0.5822, 0.498, 0.6224], ["Si", 0.0021, 0.5369, 0.7514], ["O", 0.5081, 0.3149, 0.6604], ["O", 0.5483, 0.9992, 0.7327], ["O", 0.652, 0.3124, 0.6205], ["Si", 0.2207, 0.4364, 0.8368], ["Si", 0.4842, 0.7335, 0.6496], ["Si", 0.6622, 0.3607, 0.7437], ["O", 0.021, 0.5898, 0.7827], ["Si", 0.6825, 0.8348, 0.9313], ["O", 0.2419, 0.8671, 0.6207], ["O", 0.6487, 0.3627, 0.9652], ["O", 0.707, 0.215, 0.9281], ["P", 0.6646, 0.1251, 0.7129], ["O", 0.8875, 0.7145, 0.6217], ["O", 0.5052, 0.4382, 0.8186], ["Si", 0.3728, 0.287, 0.8271], ["O", 0.83, 0.4275, 0.7491], ["Si", 0.5279, 0.5779, 0.8374], ["O", 0.6894, 0.9844, 0.9216], ["O", 0.5113, 0.9863, 0.6169], ["O", 0.2875, 0.2728, 0.7183], ["O", 0.0056, 0.9799, 0.9618], ["Si", 0.8297, 0.4428, 0.8602], ["O", 0.2478, 0.1109, 0.7581], ["O", 0.8736, 0.345, 0.6673], ["O", 0.0603, 0.8431, 0.9232], ["O", 0.8796, 0.4466, 0.8275], ["O", 0.4914, 0.3168, 0.9099], ["O", 0.2786, 0.8087, 0.9151], ["O", 0.3174, 0.0536, 0.9091], ["O", 0.2197, 0.2114, 0.9215], ["Si", 0.9902, 0.5349, 0.9332], ["Si", 0.3895, 0.134, 0.7753], ["O", 0.8089, 0.1604, 0.7265], ["O", 0.0368, 0.1439, 0.7358], ["Si", 0.714, 0.8085, 0.6875], ["O", 0.2541, 0.3595, 0.6194], ["O", 0.0372, 0.6509, 0.7268], ["P", 0.6259, 0.4093, 0.6392], ["Si", 0.9387, 0.8406, 0.9429], ["O", 0.6607, 0.6646, 0.7046], ["O", 0.881, 0.3472, 0.8764], ["O", 0.9582, 0.5003, 0.6223], ["O", 0.8982, 0.1929, 0.6263], ["Si", 0.0355, 0.5479, 0.8145], ["Si", 0.4192, 0.5893, 0.9394], ["O", 0.4108, 0.0364, 0.6567], ["O", 0.3612, 0.1638, 0.8061], ["O", 0.6518, 0.7216, 0.7567], ["O", 0.1194, 0.3986, 0.6555], ["O", 0.0311, 0.6158, 0.6725], ["Si", 0.7542, 0.3648, 0.9435], ["Si", 0.1552, 0.9585, 0.6862], ["P", 0.4754, 0.9125, 0.7595], ["Si", 0.1992, 0.8949, 0.9046], ["P", 0.3827, 0.9214, 0.6353], ["O", 0.5551, 0.0197, 0.9602], ["O", 0.6659, 0.3698, 0.8661], ["P", 0.2465, 0.4725, 0.6362], ["O", 0.993, 0.9883, 0.6229], ["O", 0.1352, 0.5032, 0.7471], ["O", 0.8547, 0.97, 0.8495], ["O", 0.2184, 0.8587, 0.6943], ["O", 0.5604, 0.7561, 0.6202], ["P", 0.1821, 0.1444, 0.7316], ["O", 0.4121, 0.5658, 0.7325], ["O", 0.1318, 0.3948, 0.8651], ["O", 0.247, 0.1109, 0.6721], ["O", 0.5448, 0.25, 0.7652], ["O", 0.6105, 0.4722, 0.7382], ["P", 0.8248, 0.8454, 0.8339], ["Si", 0.9104, 0.4947, 0.6535], ["Si", 0.0281, 0.3798, 0.8894], ["O", 0.834, 0.4936, 0.9215], ["O", 0.3482, 0.6771, 0.9573], ["O", 0.0257, 0.8636, 0.667], ["Si", 0.5228, 0.3645, 0.877], ["O", 0.6709, 0.8305, 0.9641], ["Si", 0.0275, 0.7475, 0.8523], ["O", 0.3692, 0.1777, 0.9597], ["O", 0.1164, 0.9996, 0.7161], ["O", 0.6484, 0.0756, 0.6844], ["O", 0.5685, 0.7974, 0.6779], ["Si", 0.2905, 0.6078, 0.7335], ["O", 0.951, 0.8144, 0.833], ["O", 0.3959, 0.2432, 0.8579], ["O", 0.7946, 0.8614, 0.801], ["O", 0.1332, 0.477, 0.8145], ["O", 0.2357, 0.5757, 0.6165], ["O", 0.1, 0.655, 0.9532], ["O", 0.5377, 0.7063, 0.9193], ["O", 0.7858, 0.8179, 0.6582], ["Si", 0.6399, 0.7826, 0.7867], ["O", 0.0772, 0.5237, 0.9078], ["Si", 0.9099, 0.1033, 0.7124], ["O", 0.3627, 0.7645, 0.7508], ["Si", 0.5779, 0.6001, 0.7335], ["O", 0.6408, 0.2509, 0.7175], ["O", 0.9108, 0.6092, 0.8686], ["Si", 0.1327, 0.6903, 0.6985], ["O", 0.7595, 0.4968, 0.6569], ["O", 0.3411, 0.1661, 0.6195], ["O", 0.5313, 0.5098, 0.8697], ["O", 0.3791, 0.561, 0.6542], ["O", 0.5845, 0.9026, 0.7776], ["P", 0.6919, 0.0847, 0.9443], ["Si", 0.354, 0.193, 0.9268], ["O", 0.3727, 0.5637, 0.8437], ["Si", 0.2658, 0.7621, 0.9471], ["O", 0.3767, 0.7968, 0.6507], ["Si", 0.3749, 0.1627, 0.6509], ["O", 0.8119, 0.937, 0.7083], ["O", 0.8693, 0.6991, 0.9616], ["O", 0.8194, 0.1345, 0.9629], ["O", 0.4006, 0.9848, 0.7731], ["O", 0.1467, 0.86, 0.8726], ["O", 0.5287, 0.6705, 0.8064], ["O", 0.9137, 0.4156, 0.9593], ["Si", 0.1685, 0.3172, 0.9308], ["O", 0.4746, 0.5239, 0.9621], ["Si", 0.9246, 0.8473, 0.641], ["O", 0.141, 0.3281, 0.9629], ["O", 0.8217, 0.8363, 0.9212]]}, "structure_after_r2scan": {"lattice_angstrom": [[9.567, 5.524, 0.0], [-9.567, 5.524, 0.0], [0.0, 0.0, 48.013]], "sites_fractional": [["Ga", 0.9996, 0.5002, 0.5862], ["Ga", 0.1754, 0.8363, 0.5828], ["Ga", 0.9961, 0.9945, 0.5855], ["Ga", 0.1752, 0.3318, 0.5828], ["Ga", 0.3271, 0.656, 0.5826], ["Ga", 0.3331, 0.1643, 0.5827], ["Ga", 0.511, 0.4979, 0.5851], ["Ga", 0.6524, 0.8224, 0.586], ["Ga", 0.5047, 0.9999, 0.5794], ["Ga", 0.6685, 0.33, 0.582], ["Ga", 0.8418, 0.6701, 0.5846], ["Ga", 0.8432, 0.1678, 0.5887], ["N", 0.1639, 0.6642, 0.5706], ["N", 0.3383, 0.0024, 0.569], ["N", 0.1628, 0.1605, 0.571], ["N", 0.3443, 0.4988, 0.5705], ["N", 0.4931, 0.8253, 0.5696], ["N", 0.5006, 0.3303, 0.5702], ["N", 0.6719, 0.6677, 0.5719], ["N", 0.8252, 0.994, 0.5735], ["N", 0.6777, 0.167, 0.5713], ["N", 0.8336, 0.5001, 0.5708], ["N", 0.0084, 0.8362, 0.5707], ["N", 0.0059, 0.3345, 0.5727], ["Ga", 0.1655, 0.6661, 0.5302], ["Ga", 0.3332, 0.0003, 0.5292], ["Ga", 0.1654, 0.1651, 0.5303], ["Ga", 0.3356, 0.5001, 0.53], ["Ga", 0.4994, 0.8314, 0.5295], ["Ga", 0.4998, 0.3335, 0.5299], ["Ga", 0.6675, 0.6671, 0.5309], ["Ga", 0.8315, 0.9995, 0.5318], ["Ga", 0.67, 0.1677, 0.5303], ["Ga", 0.8341, 0.5011, 0.5304], ["Ga", 0.0011, 0.8341, 0.5303], ["Ga", 1.0, 0.3335, 0.5313], ["N", 0.0, 0.5, 0.517], ["N", 0.1667, 0.8333, 0.517], ["N", 0.0, 0.0, 0.517], ["N", 0.1667, 0.3333, 0.517], ["N", 0.3333, 0.6667, 0.517], ["N", 0.3333, 0.1667, 0.517], ["N", 0.5, 0.5, 0.517], ["N", 0.6667, 0.8333, 0.517], ["N", 0.5, 0.0, 0.517], ["N", 0.6667, 0.3333, 0.517], ["N", 0.8333, 0.6667, 0.517], ["N", 0.8333, 0.1667, 0.517], ["Ga", 0.0, 0.5, 0.4762], ["Ga", 0.1667, 0.8333, 0.4762], ["Ga", 0.0, 0.0, 0.4762], ["Ga", 0.1667, 0.3333, 0.4762], ["Ga", 0.3333, 0.6667, 0.4762], ["Ga", 0.3333, 0.1667, 0.4762], ["Ga", 0.5, 0.5, 0.4762], ["Ga", 0.6667, 0.8333, 0.4762], ["Ga", 0.5, 0.0, 0.4762], ["Ga", 0.6667, 0.3333, 0.4762], ["Ga", 0.8333, 0.6667, 0.4762], ["Ga", 0.8333, 0.1667, 0.4762], ["N", 0.1667, 0.6667, 0.4629], ["N", 0.3333, 1.0, 0.4629], ["N", 0.1667, 0.1667, 0.4629], ["N", 0.3333, 0.5, 0.4629], ["N", 0.5, 0.8333, 0.4629], ["N", 0.5, 0.3333, 0.4629], ["N", 0.6667, 0.6667, 0.4629], ["N", 0.8333, 1.0, 0.4629], ["N", 0.6667, 0.1667, 0.4629], ["N", 0.8333, 0.5, 0.4629], ["N", 0.0, 0.8333, 0.4629], ["N", 1.0, 0.3333, 0.4629], ["Ga", 0.1667, 0.6667, 0.4221], ["Ga", 0.3333, 1.0, 0.4221], ["Ga", 0.1667, 0.1667, 0.4221], ["Ga", 0.3333, 0.5, 0.4221], ["Ga", 0.5, 0.8333, 0.4221], ["Ga", 0.5, 0.3333, 0.4221], ["Ga", 0.6667, 0.6667, 0.4221], ["Ga", 0.8333, 1.0, 0.4221], ["Ga", 0.6667, 0.1667, 0.4221], ["Ga", 0.8333, 0.5, 0.4221], ["Ga", 0.0, 0.8333, 0.4221], ["Ga", 1.0, 0.3333, 0.4221], ["N", 0.0, 0.5, 0.4088], ["N", 0.1667, 0.8333, 0.4088], ["N", 0.0, 0.0, 0.4088], ["N", 0.1667, 0.3333, 0.4088], ["N", 0.3333, 0.6667, 0.4088], ["N", 0.3333, 0.1667, 0.4088], ["N", 0.5, 0.5, 0.4088], ["N", 0.6667, 0.8333, 0.4088], ["N", 0.5, 0.0, 0.4088], ["N", 0.6667, 0.3333, 0.4088], ["N", 0.8333, 0.6667, 0.4088], ["N", 0.8333, 0.1667, 0.4088], ["Ga", 0.0, 0.5, 0.368], ["Ga", 0.1667, 0.8333, 0.368], ["Ga", 0.0, 0.0, 0.368], ["Ga", 0.1667, 0.3333, 0.368], ["Ga", 0.3333, 0.6667, 0.368], ["Ga", 0.3333, 0.1667, 0.368], ["Ga", 0.5, 0.5, 0.368], ["Ga", 0.6667, 0.8333, 0.368], ["Ga", 0.5, 0.0, 0.368], ["Ga", 0.6667, 0.3333, 0.368], ["Ga", 0.8333, 0.6667, 0.368], ["Ga", 0.8333, 0.1667, 0.368], ["N", 0.1667, 0.6667, 0.3547], ["N", 0.3333, 1.0, 0.3547], ["N", 0.1667, 0.1667, 0.3547], ["N", 0.3333, 0.5, 0.3547], ["N", 0.5, 0.8333, 0.3547], ["N", 0.5, 0.3333, 0.3547], ["N", 0.6667, 0.6667, 0.3547], ["N", 0.8333, 1.0, 0.3547], ["N", 0.6667, 0.1667, 0.3547], ["N", 0.8333, 0.5, 0.3547], ["N", 0.0, 0.8333, 0.3547], ["N", 1.0, 0.3333, 0.3547], ["H", 0.3333, 1.0, 0.3334], ["H", 0.1667, 0.1667, 0.3334], ["H", 0.3333, 0.5, 0.3334], ["H", 0.5, 0.8333, 0.3334], ["H", 0.6667, 0.6667, 0.3334], ["H", 0.6667, 0.1667, 0.3334], ["H", 0.8333, 0.5, 0.3334], ["H", 0.0, 0.8333, 0.3334], ["H", 1.0, 0.3333, 0.3334], ["Ga", 0.9906, 0.4936, 0.9998], ["Ga", 0.1741, 0.8388, 0.0017], ["Ga", 0.0, 0.998, 0.9989], ["Ga", 0.1627, 0.3301, 0.9999], ["Ga", 0.3324, 0.6662, 0.001], ["Ga", 0.334, 0.1691, 0.9973], ["Ga", 0.4966, 0.5024, 0.9988], ["Ga", 0.6666, 0.8331, 0.0014], ["Ga", 0.496, 0.0001, 0.9994], ["Ga", 0.6586, 0.3351, 0.0026], ["Ga", 0.8349, 0.6707, 0.9997], ["Ga", 0.8298, 0.163, 0.0008], ["N", 0.1617, 0.6607, 0.0128], ["N", 0.3383, 0.0094, 0.0144], ["N", 0.1661, 0.165, 0.0123], ["N", 0.328, 0.4991, 0.0133], ["N", 0.4969, 0.8337, 0.0133], ["N", 0.4923, 0.3363, 0.0137], ["N", 0.6654, 0.6649, 0.0134], ["N", 0.8344, 0.9994, 0.0138], ["N", 0.6645, 0.1679, 0.0133], ["N", 0.8317, 0.502, 0.0132], ["N", 0.0046, 0.8342, 0.0137], ["N", 0.9952, 0.3316, 0.0131], ["Ga", 0.1659, 0.6656, 0.0539], ["Ga", 0.335, 0.0028, 0.0542], ["Ga", 0.1672, 0.1659, 0.0531], ["Ga", 0.3328, 0.4996, 0.0539], ["Ga", 0.4996, 0.8339, 0.054], ["Ga", 0.4973, 0.3333, 0.0539], ["Ga", 0.6663, 0.6656, 0.0538], ["Ga", 0.8343, 0.9999, 0.0541], ["Ga", 0.6661, 0.1664, 0.0539], ["Ga", 0.8338, 0.5011, 0.054], ["Ga", 0.0006, 0.8338, 0.0539], ["Ga", 0.9996, 0.3333, 0.0539], ["N", 0.0, 0.5, 0.0674], ["N", 0.1667, 0.8333, 0.0674], ["N", 0.0, 0.0, 0.0674], ["N", 0.1667, 0.3333, 0.0674], ["N", 0.3333, 0.6667, 0.0674], ["N", 0.3333, 0.1667, 0.0674], ["N", 0.5, 0.5, 0.0674], ["N", 0.6667, 0.8333, 0.0674], ["N", 0.5, 0.0, 0.0674], ["N", 0.6667, 0.3333, 0.0674], ["N", 0.8333, 0.6667, 0.0674], ["N", 0.8333, 0.1667, 0.0674], ["Ga", 0.0, 0.5, 0.1082], ["Ga", 0.1667, 0.8333, 0.1082], ["Ga", 0.0, 0.0, 0.1082], ["Ga", 0.1667, 0.3333, 0.1082], ["Ga", 0.3333, 0.6667, 0.1082], ["Ga", 0.3333, 0.1667, 0.1082], ["Ga", 0.5, 0.5, 0.1082], ["Ga", 0.6667, 0.8333, 0.1082], ["Ga", 0.5, 0.0, 0.1082], ["Ga", 0.6667, 0.3333, 0.1082], ["Ga", 0.8333, 0.6667, 0.1082], ["Ga", 0.8333, 0.1667, 0.1082], ["N", 0.1667, 0.6667, 0.1215], ["N", 0.3333, 1.0, 0.1215], ["N", 0.1667, 0.1667, 0.1215], ["N", 0.3333, 0.5, 0.1215], ["N", 0.5, 0.8333, 0.1215], ["N", 0.5, 0.3333, 0.1215], ["N", 0.6667, 0.6667, 0.1215], ["N", 0.8333, 1.0, 0.1215], ["N", 0.6667, 0.1667, 0.1215], ["N", 0.8333, 0.5, 0.1215], ["N", 0.0, 0.8333, 0.1215], ["N", 1.0, 0.3333, 0.1215], ["Ga", 0.1667, 0.6667, 0.1623], ["Ga", 0.3333, 1.0, 0.1623], ["Ga", 0.1667, 0.1667, 0.1623], ["Ga", 0.3333, 0.5, 0.1623], ["Ga", 0.5, 0.8333, 0.1623], ["Ga", 0.5, 0.3333, 0.1623], ["Ga", 0.6667, 0.6667, 0.1623], ["Ga", 0.8333, 1.0, 0.1623], ["Ga", 0.6667, 0.1667, 0.1623], ["Ga", 0.8333, 0.5, 0.1623], ["Ga", 0.0, 0.8333, 0.1623], ["Ga", 1.0, 0.3333, 0.1623], ["N", 0.0, 0.5, 0.1756], ["N", 0.1667, 0.8333, 0.1756], ["N", 0.0, 0.0, 0.1756], ["N", 0.1667, 0.3333, 0.1756], ["N", 0.3333, 0.6667, 0.1756], ["N", 0.3333, 0.1667, 0.1756], ["N", 0.5, 0.5, 0.1756], ["N", 0.6667, 0.8333, 0.1756], ["N", 0.5, 0.0, 0.1756], ["N", 0.6667, 0.3333, 0.1756], ["N", 0.8333, 0.6667, 0.1756], ["N", 0.8333, 0.1667, 0.1756], ["Ga", 0.0, 0.5, 0.2164], ["Ga", 0.1667, 0.8333, 0.2164], ["Ga", 0.0, 0.0, 0.2164], ["Ga", 0.1667, 0.3333, 0.2164], ["Ga", 0.3333, 0.6667, 0.2164], ["Ga", 0.3333, 0.1667, 0.2164], ["Ga", 0.5, 0.5, 0.2164], ["Ga", 0.6667, 0.8333, 0.2164], ["Ga", 0.5, 0.0, 0.2164], ["Ga", 0.6667, 0.3333, 0.2164], ["Ga", 0.8333, 0.6667, 0.2164], ["Ga", 0.8333, 0.1667, 0.2164], ["N", 0.1667, 0.6667, 0.2297], ["N", 0.3333, 1.0, 0.2297], ["N", 0.1667, 0.1667, 0.2297], ["N", 0.3333, 0.5, 0.2297], ["N", 0.5, 0.8333, 0.2297], ["N", 0.5, 0.3333, 0.2297], ["N", 0.6667, 0.6667, 0.2297], ["N", 0.8333, 1.0, 0.2297], ["N", 0.6667, 0.1667, 0.2297], ["N", 0.8333, 0.5, 0.2297], ["N", 0.0, 0.8333, 0.2297], ["N", 1.0, 0.3333, 0.2297], ["H", 0.3333, 1.0, 0.2509], ["H", 0.1667, 0.1667, 0.2509], ["H", 0.3333, 0.5, 0.2509], ["H", 0.5, 0.8333, 0.2509], ["H", 0.6667, 0.6667, 0.2509], ["H", 0.6667, 0.1667, 0.2509], ["H", 0.8333, 0.5, 0.2509], ["H", 0.0, 0.8333, 0.2509], ["H", 1.0, 0.3333, 0.2509], ["O", 0.0081, 0.2633, 0.9134], ["O", 0.9446, 0.1572, 0.6827], ["O", 0.0803, 0.6817, 0.8309], ["O", 0.6693, 0.693, 0.8448], ["O", 0.2111, 0.2898, 0.8248], ["O", 0.2326, 0.6271, 0.7037], ["Si", 0.9408, 0.252, 0.6567], ["O", 0.2706, 0.8679, 0.9687], ["O", 0.2741, 0.4667, 0.922], ["O", 0.572, 0.4887, 0.6229], ["Si", 0.9806, 0.5188, 0.7516], ["O", 0.4985, 0.3035, 0.6604], ["O", 0.5274, 0.9827, 0.7341], ["O", 0.6417, 0.3027, 0.6203], ["Si", 0.1979, 0.4216, 0.8372], ["Si", 0.4749, 0.7216, 0.6493], ["Si", 0.6406, 0.3412, 0.7444], ["O", 0.9994, 0.5744, 0.7827], ["Si", 0.6668, 0.825, 0.9315], ["O", 0.2361, 0.8557, 0.6204], ["O", 0.6308, 0.3504, 0.9656], ["O", 0.6849, 0.2016, 0.928], ["P", 0.6433, 0.1056, 0.7137], ["O", 0.8803, 0.7006, 0.6215], ["O", 0.4822, 0.4217, 0.8194], ["Si", 0.3484, 0.2706, 0.8273], ["O", 0.8083, 0.4086, 0.7497], ["Si", 0.5039, 0.5607, 0.8385], ["O", 0.6706, 0.9732, 0.922], ["O", 0.5056, 0.98, 0.6174], ["O", 0.263, 0.2594, 0.7192], ["O", 0.9926, 0.9697, 0.9616], ["Si", 0.806, 0.4235, 0.86], ["O", 0.2277, 0.0904, 0.7573], ["O", 0.8622, 0.3334, 0.6679], ["O", 0.0395, 0.8212, 0.9238], ["O", 0.8588, 0.4289, 0.8275], ["O", 0.4735, 0.2979, 0.9096], ["O", 0.2562, 0.7903, 0.9149], ["O", 0.2927, 0.0358, 0.9098], ["O", 0.2045, 0.2046, 0.9202], ["Si", 0.9691, 0.5187, 0.9333], ["Si", 0.367, 0.1151, 0.7756], ["O", 0.7874, 0.1403, 0.7273], ["O", 0.014, 0.1245, 0.7368], ["Si", 0.701, 0.7887, 0.6884], ["O", 0.2422, 0.3483, 0.6199], ["O", 0.016, 0.6321, 0.7268], ["P", 0.6158, 0.3987, 0.6392], ["Si", 0.9225, 0.8291, 0.9432], ["O", 0.6408, 0.646, 0.7061], ["O", 0.8562, 0.3287, 0.8769], ["O", 0.947, 0.4851, 0.6225], ["O", 0.8885, 0.183, 0.6267], ["Si", 0.0135, 0.5338, 0.8147], ["Si", 0.4041, 0.5815, 0.9398], ["O", 0.3982, 0.0233, 0.657], ["O", 0.3363, 0.1483, 0.8059], ["O", 0.6302, 0.7024, 0.758], ["O", 0.1086, 0.3865, 0.6563], ["O", 0.0187, 0.6049, 0.6725], ["Si", 0.7336, 0.3524, 0.9432], ["Si", 0.1463, 0.9481, 0.6865], ["P", 0.4515, 0.8931, 0.7603], ["Si", 0.1771, 0.8772, 0.9047], ["P", 0.3756, 0.9117, 0.6353], ["O", 0.5392, 0.0099, 0.9611], ["O", 0.6414, 0.3487, 0.865], ["P", 0.234, 0.4612, 0.6366], ["O", 0.969, 0.9716, 0.6229], ["O", 0.1133, 0.4847, 0.7475], ["O", 0.831, 0.9572, 0.8507], ["O", 0.204, 0.8455, 0.6965], ["O", 0.5511, 0.7444, 0.6199], ["P", 0.1599, 0.1277, 0.7317], ["O", 0.3911, 0.5482, 0.7337], ["O", 0.1059, 0.3757, 0.8651], ["O", 0.2443, 0.1039, 0.6743], ["O", 0.524, 0.2289, 0.7658], ["O", 0.5869, 0.4515, 0.7395], ["P", 0.7979, 0.8314, 0.8353], ["Si", 0.8994, 0.4824, 0.6536], ["Si", 0.005, 0.3642, 0.8896], ["O", 0.814, 0.4828, 0.9216], ["O", 0.3365, 0.6723, 0.958], ["O", 0.0294, 0.8576, 0.6646], ["Si", 0.5004, 0.3447, 0.8768], ["O", 0.6542, 0.8199, 0.9644], ["Si", 0.0002, 0.73, 0.8528], ["O", 0.3493, 0.17, 0.9595], ["O", 0.0932, 0.9854, 0.7152], ["O", 0.6271, 0.0557, 0.6853], ["O", 0.5611, 0.7842, 0.6773], ["Si", 0.269, 0.5891, 0.7342], ["O", 0.9213, 0.7969, 0.8344], ["O", 0.3704, 0.225, 0.858], ["O", 0.7675, 0.8452, 0.8025], ["O", 0.1152, 0.4677, 0.815], ["O", 0.2239, 0.5641, 0.6166], ["O", 0.0833, 0.6308, 0.9542], ["O", 0.5222, 0.6966, 0.9194], ["O", 0.7795, 0.7915, 0.6604], ["Si", 0.6143, 0.763, 0.7877], ["O", 0.0543, 0.5102, 0.9071], ["Si", 0.8901, 0.0858, 0.713], ["O", 0.3386, 0.7463, 0.7512], ["Si", 0.5562, 0.5811, 0.7347], ["O", 0.6197, 0.2315, 0.7182], ["O", 0.8846, 0.5897, 0.8686], ["Si", 0.1164, 0.676, 0.6992], ["O", 0.7485, 0.4845, 0.6572], ["O", 0.3247, 0.1513, 0.6202], ["O", 0.51, 0.491, 0.8703], ["O", 0.367, 0.55, 0.6544], ["O", 0.5591, 0.8821, 0.7785], ["P", 0.6744, 0.0744, 0.9446], ["Si", 0.3336, 0.179, 0.9266], ["O", 0.3495, 0.5466, 0.8453], ["Si", 0.2458, 0.7492, 0.9472], ["O", 0.3697, 0.7875, 0.6509], ["Si", 0.3643, 0.1513, 0.6514], ["O", 0.795, 0.9193, 0.7089], ["O", 0.8535, 0.6892, 0.9622], ["O", 0.8029, 0.1245, 0.9628], ["O", 0.3771, 0.965, 0.7742], ["O", 0.1203, 0.8423, 0.873], ["O", 0.502, 0.6495, 0.807], ["O", 0.891, 0.3981, 0.9588], ["Si", 0.1518, 0.3073, 0.9309], ["O", 0.4599, 0.5152, 0.9621], ["Si", 0.9148, 0.8319, 0.641], ["O", 0.1246, 0.3103, 0.9633], ["O", 0.8064, 0.8271, 0.9215]]}, "definitions": "The barrier for holes is the channel's valence edge less the insulator's, and that for electrons is the insulator's conduction edge less the channel's. By our own rule, the glass's valence edge passes over one filled level for every 20 anions, which in oxides usually puts it 0.2 to 0.7 eV under the highest, and with nitrogen can put it further. Its conduction edge passes over up to as many empty levels that are spread over fewer than ten atoms.", "run_times": ["r²SCAN and HSE06 on the channel's crystal (4 atoms): 11 s on 16 vCPUs (Intel Xeon).", "melt, quench and vibrations of the glass with PET-MAD, 6 runs (124 atoms): 1,257 to 6,115 s each on 4 vCPUs (AMD EPYC, Intel Xeon).", "r²SCAN relaxation of the glass in the DFT code, 6 runs (124 atoms): 129 to 330 s each on 16 vCPUs (AMD EPYC, Intel Xeon).", "levels of the glass in the DFT code, once with HSE06 and twice with dielectric-dependent PBE0, 6 runs (124 atoms): 301 to 378 s each on 16 vCPUs (AMD EPYC).", "melt and quench of the insulator on the channel with PET-MAD, 10 runs (301 atoms): 1,479 to 1,804 s each on 16 vCPUs (AMD EPYC).", "r²SCAN relaxation of the stack in the DFT code, 10 runs (391 atoms): 347 to 816 s each on 16 vCPUs (AMD EPYC, Intel Xeon)."]}